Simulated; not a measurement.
{"formula": "YRhPt2", "space_group": "P4/mmm", "property": "Bader charges", "method": {"name": "r²SCAN, with Bader's analysis of the density", "program": "our DFT code", "known_error": "In our tests on over 100 crystals, our DFT code's and VASP's mean charges of an element differed by 0.01 e in the median, and by about 0.3 e at most, in perchlorates, where our DFT code's match a calculation with all the electrons."}, "notes": ["A Bader charge is not an oxidation state: in a salt it's usually smaller, and in an alloy it also counts how the atoms share the space.", "Our own script averages the atoms' charges, and gives any maximum of the density on a bond between two like atoms of a non-metal or metalloid to those atoms.", "Electrons between the atoms, as in an electride, count as an atom's unless the density has a maximum there.", "The values leave out spin–orbit coupling."], "values": {"mean_charges_e": {"Y": 1.75, "Rh": -0.33, "Pt": -0.71}, "mean_basin_volumes_Å3": {"Y": 12.2, "Rh": 16.8, "Pt": 19.2}}, "structure": {"cell": {"a": 4.037, "c": 4.129}, "sites": [["Y", "1a", 0, 0, 0], ["Rh", "1c", 0.5, 0.5, 0], ["Pt", "2e", 0, 0.5, 0.5]], "relaxed_in": "r²SCAN", "starting_structure": "a calculated one from the Alexandria database"}, "ground_state": {"method": "r²SCAN", "program": "our DFT code", "energy_above_hull_meV_per_atom": 29, "magnetic_order": "none"}, "run_times": {"this_property": ["Our DFT code, r²SCAN single point with Bader charges (4 atoms, 3,136 k-points): 17 s on 4 vCPUs (AMD EPYC)."]}}